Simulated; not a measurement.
{"formula": "CaRh2As2", "space_group": "I4/mmm", "property": "electric field gradients and quadrupole couplings", "method": {"name": "r²SCAN", "program": "dft", "known_error": "In our tests on 74 crystals, none a known magnet or with a U, 83 quadrupole couplings lay typically 10% from the measured ones, but small ones can be far off, and in four salts with nearly degenerate d orbitals Fe's Mössbauer splittings were mostly 1.6 to 3 times too large."}, "notes": ["The gradients are for atoms at rest. Vzz is the tensor's principal value of largest size. A coupling is the size of eQVzz/h, for the isotope's tabulated quadrupole moment Q (Stone, IAEA, INDC(NDS)-0833, 2021).", "The gradients are those of the magnetic state, whose order, uneven filling of the orbitals or slight distortion can give a site a gradient or an asymmetry that the structure's symmetry forbids. Where it makes a site's atoms differ, the largest is given. An NQR line leaves out the hyperfine field of that order, which would split it."], "caution": "Some of these results are doubtful; see the notes after them.", "structure": {"cell": {"a": 4.156, "c": 10.433}, "sites": [["Ca", "2a", 0, 0, 0], ["Rh", "4d", 0, 0.5, 0.25], ["As", "4e", 0, 0, 0.3754]], "relaxed_in": "r²SCAN", "starting_structure": "a calculated one from the Open Quantum Materials Database"}, "values": {"sites": {"Ca": {"Vzz_1e21_V_per_m2": -0.77, "asymmetry": 0.0, "isotope": "43Ca", "quadrupole_coupling_size_MHz": 0.761, "highest_NQR_line_MHz": 0.163}, "Rh": {"Vzz_1e21_V_per_m2": -1.0, "asymmetry": 0.0}, "As": {"Vzz_1e21_V_per_m2": 10.2, "asymmetry": 0.0, "Vzz_axis": "along c (towards a neighbouring As)", "isotope": "75As", "quadrupole_coupling_size_MHz": 76.9, "highest_NQR_line_MHz": 38.5}}}, "ground_state": {"method": "r²SCAN", "program": "dft", "energy_above_hull_meV_per_atom": 38, "magnetic_order": "antiferromagnetic", "kind_of_order_is_decided_in_this_method": false}, "notes_on_the_results": {"notes": ["By Löwdin's projections, As's p orbital along the axis of Vzz holds 1.05 electrons, and the two across it 1.26 each on average. These counts move charge from anions to cations, so they compare only between sites with like neighbours, and to about 0.03 electron. In our tests such counts followed large changes of a gradient, but not always those of about 10%.", "At Ca and Rh, a coarser mesh of k-points may change the gradient by up to a quarter, or by 0.04 × 10²¹ V/m² where it is small.", "The remaining notes are on the crystal's structure and ground state.", "The magnetic order is undecided, since the lowest states are too close to rank with confidence. DFT often gives a metal weak moments that the real one lacks, so this one's may not be real."]}, "run_times": {"this_property": ["r²SCAN single point with electric field gradients, 2 runs (10 atoms, spin-polarised): 31 s (1,014 k-points) and 42 s (2,250 k-points) on 16 vCPUs (Intel Xeon).", "r²SCAN single point (10 atoms, 486 k-points, spin-polarised): 62 s on 4 vCPUs (Intel Xeon).", "Together these used 24 vCPU-minutes."]}}